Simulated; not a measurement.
{"formula": "Sr2CaZn3Sn4", "space_group": "P-4m2", "property": "orbital make-up of the electronic states", "method": {"name": "r²SCAN, with Löwdin's projections of the states", "program": "our DFT code", "known_error": "In our tests on 61 crystals, our DFT code and VASP agreed within 0.05 eV on a centre and 1 point on a share nine times in ten, but another choice of orbitals often changes a share by 10 to 60% of itself, and typically moves a centre by 0.1 eV, or by 0.3 for an early metal's d and 0.7 for a metal's p."}, "notes": ["Our DFT code projects the states on free atoms' orbitals, made orthogonal by Löwdin's method, and our own script averages over energy, so counts and shares are approximate.", "A shell's centre is the mean energy of the middle 80% of its filled states, over all its element's atoms, and its marks are the means around their 10% and 90% points. Its count includes its share of the bonds, so a formally empty shell has one too.", "In our tests against measurement (in arXiv:1505.05245 and arXiv:2007.11150), r²SCAN put the d states of Zn and Cd 1.6 to 3.2 eV too high.", "Energies are from the Fermi level, and states are counted down to −17 eV. A shell may have gaps between its marks, so its centre is a mean and needn't be a level. Weight in a distant band can pull a mark far out, and the centre too.", "Densities of states are of both spins, and are converged to about 5%, except beside narrow peaks and in dips. Those at the Fermi level are averaged over about 0.1 eV, so beside a steep edge they take in its tail.", "The rest of the states lies in shells that aren't named, such as most elements' outer s, or in no orbital, as between the atoms. Most metals' empty p shells aren't projected on, so their neighbours' counts and shares take in part of that weight.", "The empty d shells of Sr and Ca are projected on for the shares, and not for the counts.", "The d shells of Sr and Ca are wide enough to take in part of the neighbours' states, so their weight at the Fermi level can be too high.", "These states are calculated without spin–orbit coupling, which would split Sn 5p."], "values": {"filled_shells": {"Zn 3d": {"electrons_per_atom": 10.0, "centre_eV": -7.69, "lower_mark_eV": -8.1, "upper_mark_eV": -7.3}, "Sn 5s": {"electrons_per_atom": 1.7, "centre_eV": -7.28, "lower_mark_eV": -9.5, "upper_mark_eV": -3.2}, "Sn 5p": {"electrons_per_atom": 3.8, "centre_eV": -2.29, "lower_mark_eV": -5.8, "upper_mark_eV": -0.7}}, "states_at_the_fermi_level_per_eV_per_atom": 0.2, "mean_states_per_eV_per_atom_in_ranges_from_the_fermi_level": {"−1.5 to 0 eV": 0.45, "−0.3 to 0 eV": 0.12, "0 to 0.3 eV": 0.2, "0 to 1.5 eV": 0.4}, "shares_at_the_fermi_level_percent": {"Sn 5p": 57, "Sr 4d": 17, "Sn 5s": 8, "Ca 3d": 6, "Zn 3d": 1, "the rest": 10}, "states_at_the_fermi_level_per_eV_per_atom_of_its_element": {"Sr 4d": 0.17, "Ca 3d": 0.13, "Zn 3d": 0.007, "Sn 5s": 0.043, "Sn 5p": 0.29}}, "structure": {"cell": {"a": 4.712, "c": 12.029}, "sites": [["Sr", "2g", 0, 0.5, 0.2649], ["Ca", "1a", 0, 0, 0], ["Zn", "1b", 0.5, 0.5, 0], ["Zn", "2g", 0, 0.5, 0.6298], ["Sn", "1c", 0.5, 0.5, 0.5], ["Sn", "1d", 0, 0, 0.5], ["Sn", "2g", 0, 0.5, 0.8472]], "relaxed_in": "r²SCAN", "starting_structure": "a calculated one from the Alexandria database"}, "ground_state": {"method": "r²SCAN", "program": "our DFT code", "energy_above_hull_meV_per_atom": 99, "magnetic_order": "none"}, "notes_on_the_results": {"notes": ["Within 1.5 eV of the Fermi level the density of states, per eV and atom and averaged over about 0.1 eV, is highest (0.71) at −1.10 eV. It stays above half of that from −2.83 to −0.38 eV, which reaches beyond those 1.5 eV. Within 1.5 eV of the Fermi level it is lowest (0.10) at −0.15 eV."]}, "run_times": {"this_property": ["Our DFT code, r²SCAN single point with density of states, 2 runs (10 atoms, 192 k-points, 1,176-point k-mesh for the density of states): 37 to 46 s each on 16 vCPUs (AMD EPYC).", "Of these, the runs added for the analysis of the shells (methods run: r²SCAN) used 12 vCPU-minutes.", "Of these, the runs added for the analysis of the Fermi level (methods run: r²SCAN) used 9.9 vCPU-minutes.", "A calculation may also rest on runs that weren't added for it."]}}